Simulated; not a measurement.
{"material": "amorphous Sb₄₃Si₁₉Se₂₈Te₁₀", "nominal_atomic_percent": {"Sb": 43.0, "Se": 28.0, "Si": 19.0, "Te": 10.0}, "how_its_cells_were_made": "A learned potential (a NEP) cooled 6 melts of about 100 atoms (starting temperature 1200 K) at 0.7 K/ps, under 0.3 GPa, and another, PET-MAD, annealed them. VASP, in r²SCAN+rVV10 without spin, then relaxed each glass's atoms and volume at 0 K. The melts were cooled under a load, which was chosen to bring six trial glasses near their measured densities. So fast a quench leaves more disorder than a real glass has, and the composition may really crystallise or unmix.", "cell": "Number 3 of 6. One cell's values scatter about the glass's.", "atoms_in_the_cell": {"Sb": 42, "Se": 28, "Si": 19, "Te": 10}, "structure": {"method": "A learned potential's quench, last relaxed in r²SCAN+rVV10 by our DFT code.", "cubic_cell_side_angstrom": 14.539, "positions_angstrom": {"Sb": [[9.53, 2.29, 14.1], [7.41, 1.23, 1.23], [14.01, 13.71, 13.9], [14.03, 0.57, 7.09], [11.38, 10.3, 12.74], [2.15, 7.56, 4.01], [12.31, 4.8, 6.32], [6.79, 3.96, 1.92], [8.07, 13.44, 8.63], [0.04, 4.58, 8.98], [8.97, 11.92, 2.0], [8.46, 14.5, 4.76], [11.24, 11.02, 3.51], [11.14, 0.94, 1.87], [9.81, 14.29, 12.59], [5.57, 12.79, 10.56], [12.3, 0.37, 11.31], [10.18, 2.75, 6.27], [7.67, 3.41, 7.55], [1.73, 6.05, 10.81], [0.36, 12.82, 2.03], [14.53, 12.49, 5.92], [2.02, 0.36, 12.75], [2.82, 12.67, 5.22], [10.32, 13.54, 6.82], [2.66, 3.89, 2.84], [7.5, 5.61, 14.17], [8.37, 1.51, 9.82], [9.32, 12.02, 10.78], [4.67, 10.94, 8.49], [5.55, 1.36, 13.61], [11.65, 7.43, 2.58], [14.23, 11.18, 12.41], [14.22, 8.14, 10.35], [12.13, 4.71, 3.42], [11.05, 12.53, 0.01], [9.73, 3.2, 3.4], [9.51, 10.92, 5.85], [6.45, 0.97, 6.56], [1.25, 1.33, 2.99], [11.11, 2.3, 9.49], [12.53, 13.55, 3.62]], "Se": [[0.46, 5.01, 1.78], [13.52, 8.18, 4.43], [13.17, 2.04, 0.95], [10.09, 6.31, 14.44], [6.56, 12.05, 14.1], [14.1, 7.64, 13.94], [0.97, 0.54, 10.34], [7.21, 5.04, 5.21], [6.51, 8.75, 1.48], [6.53, 8.66, 6.06], [4.73, 0.6, 9.81], [9.28, 8.0, 3.53], [4.61, 6.75, 3.64], [0.7, 11.59, 8.35], [1.22, 4.59, 12.88], [2.99, 9.21, 9.63], [6.01, 6.8, 9.25], [14.45, 10.22, 1.85], [3.17, 7.13, 0.64], [9.38, 6.5, 7.32], [4.07, 4.09, 8.17], [8.13, 8.95, 12.69], [2.49, 9.18, 5.99], [8.69, 9.28, 9.22], [11.96, 9.24, 7.43], [3.54, 10.83, 1.45], [3.96, 14.4, 0.92], [4.56, 9.22, 12.7]], "Si": [[5.64, 6.54, 5.64], [10.51, 7.97, 8.67], [1.19, 6.15, 14.53], [4.33, 12.4, 0.0], [0.59, 9.68, 14.28], [1.94, 1.44, 7.06], [0.28, 7.01, 8.04], [1.94, 3.75, 7.41], [2.54, 7.8, 7.83], [9.83, 8.61, 14.27], [4.41, 6.31, 7.64], [2.94, 9.27, 14.4], [6.42, 9.73, 13.97], [13.02, 7.39, 6.5], [2.71, 12.55, 7.85], [8.74, 9.32, 1.72], [2.71, 0.16, 8.85], [7.56, 7.79, 7.88], [2.8, 0.71, 5.02]], "Te": [[4.46, 3.73, 0.08], [11.7, 6.78, 10.54], [7.07, 12.03, 4.8], [4.9, 1.93, 4.36], [13.73, 2.12, 4.77], [3.08, 12.33, 12.26], [11.95, 3.16, 12.04], [1.23, 4.98, 5.22], [7.71, 3.52, 12.22], [11.85, 12.18, 9.71]]}}, "density": {"method": "The volume that VASP's r²SCAN+rVV10 gave after the learned potential's quench.", "known_error": "It was about 4% under the measured density in 32 chalcogenide glasses and films.", "g_per_cm3": 4.94}, "thermal_conductivity": {"method": "Calculated by the harmonic theory of Allen and Feldman, in r²SCAN+rVV10 without spin, by our plane-wave PAW DFT code. That relaxed the cell's atoms again at its volume, to 0.003 eV/Å, and found its force constants by perturbation theory, at 300 eV and Γ. They were interpolated to 4×4×4 wavevectors, with the long-ranged forces of the Born charges. A mode's diffusivity sums its couplings to the others by the heat flux, and we gave that sum's delta function a Gaussian's standard deviation of 0.4 meV, which is four spacings of the lower half of the modes. The modes have Bose–Einstein statistics, and the structure is frozen at every temperature. Anharmonicity, the long free paths of sound waves, any electrons' heat and a film's interfaces are left out.", "known_error": "It usually reads low, and it failed its check on changes. For about 35 chalcogenide glasses and films at room temperature, it gave a median of about 0.75 of the measured value, and 0.6 to 1.15 for eight in ten. Most bulk selenides read about 0.7, as did Ge₂Sb₂Te₅, the best-measured film, while one laboratory's films and two Te-rich glasses mostly read high. It followed the changes among bulk Ge–Ga–Se glasses, but among like tellurides it did worse than assuming none. Other temperatures are unchecked, and many such glasses soften or crystallise below 600 K.", "at_300_k_w_per_m_k": 0.139, "along_x_y_and_z_at_300_k_w_per_m_k": [0.153, 0.136, 0.129], "by_temperature_w_per_m_k": {"100 K": 0.128, "150 K": 0.135, "200 K": 0.137, "250 K": 0.139, "300 K": 0.139, "400 K": 0.14, "500 K": 0.141, "600 K": 0.141}}, "dielectric_response": {"method": "Perturbation theory in r²SCAN+rVV10 by our DFT code, on one shifted k-point, with the ions' part from the harmonic modes at Γ. One soft mode can dominate that part in a cell.", "known_error": "These weren't checked against measurements, and defect levels in a quenched cell's gap can inflate them. In 99 chalcogenide cells the electronic constant was a median 6% above that of a method in VASP, and the static one 9%. In this cell, the program warned that the k-points may be too few for this response.", "electronic_dielectric_constant": 15.4, "static_dielectric_constant": 24.8, "mean_born_charges_e": {"Sb": 0.89, "Se": -1.93, "Si": 1.69, "Te": -1.57}}, "run_times": ["r²SCAN+rVV10 relaxation, perturbation theory with a field and Allen–Feldman sums in our DFT code (99 atoms): 961 s on 16 vCPUs (AMD EPYC)."]}